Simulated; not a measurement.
{"formula": "ZrRe2", "space_group": "P6_3/mmc", "property": "phonon-limited electrical resistivity", "method": {"name": "Harmonic phonons and their coupling to the electrons by linear response in r²SCAN, without spin–orbit coupling, and then the Boltzmann equation, whose result our own script scales to the converged plasma energy", "program": "dft", "known_error": "In our tests it gave 0.35 to 1.6 times the measured resistivities of 37 compounds, and typically 0.85 times."}, "notes": ["Its metals are perfectly ordered here, and a real alloy of them may not be. The resistivity is the ordered model's. Scattering by disorder is left out, and can far outweigh the phonons', so the disordered alloy's may be many times higher.", "The mesh of phonons stands for a supercell 16 Å wide. The electrons' smearing of 0.4 eV, with which the phonons were calculated, can hide a weak charge-density wave. For the sums over the Fermi surface, the phonons and their coupling were interpolated onto a much denser mesh.", "The resistivity that is given without an axis is the inverse of the conductivity's mean over directions, the mean free path is a mean too, and the plasma energy a root mean square.", "Spin–orbit coupling is left out, which may matter with Re.", "In our tests on 20 superconductors, λ in r²SCAN was typically 1.5 times the value inferred from experiment."], "caution": "Some of these results are doubtful; see the notes after them.", "structure": {"cell": {"a": 5.274, "c": 8.651}, "sites": [["Zr", "4f", "1/3", "2/3", 0.0621], ["Re", "2a", 0, 0, 0], ["Re", "6h", 0.8286, 0.6572, 0.25]], "relaxed_in": "r²SCAN", "starting_structure": "a calculated one from the Materials Project"}, "values": {"resistivity_300K_microohm_cm": 65, "resistivity_by_axis_300K_microohm_cm": {"a": 68, "c": 61}, "resistivity_rise_300K_percent_per_K": 0.35, "resistivity_77K_microohm_cm": 12, "resistivity_of_8nm_wire_along_best_of_three_axes_300K_microohm_cm": 70, "current_weighted_mean_free_path_300K_nm": 1.9, "drude_lifetime_300K_fs": 4.2, "electronic_thermal_conductivity_by_wiedemann_franz_300K_W_per_m_K": 11, "plasma_energy_eV": 4.2, "plasma_energy_by_axis_eV": {"a": 4.1, "c": 4.4}, "root_mean_square_fermi_speed_1e6_m_per_s": 0.4, "states_of_both_spins_at_fermi_level_per_eV_per_atom": 0.73, "electron_phonon_coupling_lambda": 0.96, "transport_electron_phonon_coupling": 0.99, "phonon_energy_below_which_half_of_the_transport_coupling_lies_meV": 14, "phonon_energy_below_which_half_of_the_resistivity_at_77K_lies_meV": 13}, "measured": ["Measured: electron–phonon coupling constant 0.7 (hexagonal MgZn2-type C14 Laves phase, ceramic, by McMillan's formula, specific heat with McMillan formula).", "Measured: electron–phonon coupling constant 0.69 (hexagonal C14 Laves (MgZn2-type), by McMillan's formula, heat capacity and Tc with McMillan inversion)."], "ground_state": {"method": "r²SCAN", "program": "dft", "energy_above_hull_meV_per_atom": 0, "magnetic_order": "none"}, "notes_on_the_results": {"notes": ["In μΩ cm, the resistivity is 1207 times the transport coupling, λ_tr, over the square of the plasma energy in eV, times 0.97 for how fully 300 K excites the phonons, and times 1.00 for the rest: the current favours the states that scatter least, and the bands change within kT of the Fermi level. The rise with temperature and the value at 77 K are by Ziman's formula, which at 77 K lay 10 to 80% above the full Boltzmann equation in our tests.", "The mean free path is so short that a real crystal's resistivity would begin to saturate, below the value given. The wire is a square one along c, the best of three directions at right angles, whose walls scatter every electron diffusely. Wires in other directions may differ: in our two tests on cubic metals, they gave up to 7% more in NiAl, and about twice as much in ReO₃.", "The mean free path isn't scaled to the converged plasma energy, and its convergence with the mesh for the Fermi surface wasn't checked. With an eighth of the points on the mesh for the Fermi surface, the resistivity comes out within 1%, and the wire's differs by under 1%. The full mesh's density of states is within 3% of the converged one. The phonons' own mesh wasn't refined. At q = (0.5, 0, 0) and q = (0.5, 0, 0.5) in the reciprocal axes of the cell that is given, where a distortion would double the primitive cell, the phonons are merely interpolated, so an instability there could be missed."]}, "run_times": {"this_property": ["r²SCAN single point, 2 runs (12 atoms): 11 s (75 k-points) and 40 s (600 k-points) on 4 vCPUs (Intel Xeon).", "r²SCAN relaxation, 2 runs (12 atoms, 4 steps): 13 s (600 k-points) and 14 s (245 k-points) on 16 vCPUs (Intel Xeon).", "r²SCAN DFPT electron–phonon coupling with its ground state, Boltzmann resistivity and Eliashberg equations (12 atoms, 144 k-points, 18-point q-mesh, 3,888-point fine k- and q-mesh): 28 min on 60 vCPUs (Intel Xeon).", "Together these used 28 vCPU-hours."]}}